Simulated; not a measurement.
{"material": "amorphous SiO₂/largely crystalline HfO₂ with an oxide layer of 50% La and 50% Mg", "family": "dipole layers between amorphous silica and largely crystalline hafnia", "design": {"dopant": "La", "codopant": "Mg", "share": 50}, "added_cations_1e14_per_cm2": {"La": 3.63, "Mg": 3.63}, "method": "Learned potentials made this structure. NEP89 quenched the two films, and PET-MAD relaxed them, and then, with every mass set to 25 u, melted the middle of the stack at 5000 K, held it at 3200 K for 4.5 ps, cooled it to 1400 K in 9 ps and then to 100 K, and relaxed it. r²SCAN at 500 eV (PAW, Γ point, dipole correction) then relaxed it for up to 12 steps, towards 0.12 eV/Å. Atoms tagged 0 stayed where the potentials put them, and those tagged 2 moved as one body. The undoped stacks' and crystalline oxides' values were calculated beforehand in the DFT code, with the same PAW files. A threshold shift is the vacuum step of a blank, which is the same stack with a layer of HfO₂, less this stack's.", "check_against_measurements": "This method missed its check: for six elements, differences between mean shifts were 0.32 V off, where 0.25 was allowed and predicting no change gives 0.44. That supports a large change's direction, and not its size. The other quantities are unchecked.", "limits": "There is no silicon channel, gate metal or fixed charge, and the layer was put at the interface by hand. The potentials have no explicit long-range electrostatics. PET-MAD's energies favour large dipoles more than r²SCAN's do, so it probably exaggerates differences between layers. The slab's free faces can set its gap. The melt's height is fixed by an assumed volume for each oxide, which the added thickness mostly repeats.", "note": "This is one small glass. Its step scatters from glass to glass by 0.6 to 1.2 V, depending on the layer, so only the mean of many is a prediction. A state's shares are as the DFT code divides it among the atoms, and another division would give other shares.", "zero_of_the_shifts": "The blank only adds HfO₂ to HfO₂, which should shift nothing, yet its vacuum step lies 0.26 ± 0.05 V from that of the stack with no layer, for an unknown cause. So the zero of these shifts is unsure by about that much, and those from the blank were mostly more negative than the measured ones.", "threshold_shift_of_all_cells_V": {"mean": -0.512, "standard_error": 0.077, "cells": 128, "mean_from_the_stack_with_no_layer": -0.247}, "r2SCAN": {"vacuum_step_hafnia_less_silica_eV": -1.491, "slab_gap_eV": 4.073, "highest_filled_state_shares": {"O": 0.92, "Si": 0.03, "Hf": 0.01, "Mg": 0.0, "La": 0.05}, "lowest_empty_state_shares": {"O": 0.39, "Si": 0.0, "Hf": 0.61, "Mg": 0.0, "La": 0.0}, "threshold_shift_V": 0.717, "largest_force_left_eV_per_angstrom": 0.081, "dopants": {"La": {"effective_coordination_number": 4.36, "oxygen_bond_angstrom": 2.388, "share_of_its_oxygens_on_Si": 0.78, "share_of_its_oxygens_on_Hf": 0.22}, "Mg": {"effective_coordination_number": 4.89, "oxygen_bond_angstrom": 2.074, "share_of_its_oxygens_on_Si": 0.33, "share_of_its_oxygens_on_Hf": 0.78}}, "Si_O_Si_bridges": 40, "oxygens_on_one_Si": 16, "O_O_bonds": 0}, "structure_from_the_learned_potentials": {"cell_angstrom": [10.5, 10.5, 29.0], "elements": "O O O O O O Si O O O O Si O Si O O O O O O Si Si O O O Si O O Si Si O O Si O O O Si Si O O O Si O Si O Si O O O O O Si Si Si O O Si Si O Si O Si O Si O O O Si O O O Si O O O Hf O O O Hf Hf Hf O O O Hf Hf O O O O O O O O O O O Hf O O Hf O Hf O Hf O O Hf Hf O O Hf O O Hf Hf Hf O O O O O Hf Hf Hf O O O O O O Hf O O O Hf Hf O O Hf Hf O O O Mg O O Mg La Mg O O O O La La Mg La O O O", "tags": "100011010110110101000100011010111101001101001011100110001101101100100010121122221211212212122221111112212112212121122112222121111212211211122212111111111111111111", "positions_angstrom": [[0.018, 7.383, 10.541], [0.661, 9.747, 8.247], [6.392, 0.08, 5.982], [7.056, 6.276, 7.872], [6.519, 2.596, 11.345], [6.623, 4.606, 9.887], [3.548, 4.322, 8.494], [9.087, 2.826, 14.571], [1.014, 5.761, 5.624], [2.51, 8.556, 10.067], [6.919, 9.562, 15.637], [2.032, 4.522, 5.923], [2.63, 4.546, 12.283], [6.723, 9.274, 10.005], [0.21, 8.219, 6.129], [8.576, 2.097, 9.548], [8.786, 9.761, 6.972], [3.616, 5.312, 9.75], [6.623, 9.384, 8.396], [3.448, 2.837, 9.141], [7.683, 5.137, 8.803], [2.904, 8.412, 16.091], [4.848, 4.446, 7.524], [6.923, 8.059, 6.047], [3.56, 4.6, 5.271], [10.398, 6.034, 9.59], [7.492, 4.594, 12.692], [0.083, 6.417, 8.035], [1.716, 9.912, 9.53], [8.781, 2.547, 7.996], [8.095, 8.537, 10.446], [5.089, 4.835, 11.909], [3.805, 8.476, 11.112], [3.572, 9.545, 12.26], [0.452, 0.403, 5.869], [5.297, 4.465, 14.752], [10.4, 6.648, 6.425], [6.131, 1.59, 6.549], [0.786, 4.763, 9.937], [8.534, 6.758, 12.198], [1.228, 3.154, 5.474], [3.661, 5.395, 11.372], [7.602, 1.926, 7.109], [0.953, 1.858, 6.435], [8.876, 1.739, 12.005], [5.069, 4.354, 5.918], [8.815, 5.716, 9.785], [5.328, 8.589, 10.486], [8.947, 5.844, 14.475], [2.431, 1.623, 7.044], [10.278, 2.245, 7.489], [9.364, 1.602, 13.573], [7.717, 1.624, 10.873], [3.51, 1.493, 8.237], [5.62, 2.829, 5.598], [5.017, 1.381, 7.703], [7.118, 0.621, 15.269], [8.962, 5.374, 12.933], [8.871, 6.285, 5.939], [6.478, 4.199, 11.463], [1.066, 0.276, 10.717], [7.275, 6.494, 6.28], [9.817, 8.882, 12.643], [9.264, 7.963, 11.427], [2.263, 4.556, 7.535], [8.531, 4.134, 7.864], [6.935, 0.255, 10.627], [10.399, 9.663, 6.801], [6.222, 5.468, 5.525], [3.064, 0.186, 9.046], [3.636, 6.966, 11.782], [7.186, 9.444, 6.861], [7.326, 1.612, 19.861], [3.947, 10.162, 23.717], [8.827, 9.678, 18.775], [7.432, 5.746, 17.835], [9.184, 2.515, 21.715], [7.444, 7.722, 23.671], [7.449, 10.164, 23.719], [5.695, 3.763, 23.299], [5.53, 2.571, 19.592], [7.446, 1.104, 22.194], [3.763, 9.058, 19.664], [5.986, 4.215, 18.463], [3.945, 2.469, 23.666], [0.232, 10.452, 18.068], [3.95, 6.349, 22.193], [9.197, 10.485, 21.905], [10.247, 9.677, 16.366], [3.944, 4.912, 23.725], [9.303, 6.793, 17.929], [2.19, 2.509, 21.714], [0.45, 4.908, 23.729], [9.192, 7.763, 21.714], [5.699, 10.486, 21.902], [7.391, 4.192, 16.332], [8.848, 4.257, 18.446], [3.861, 7.059, 15.962], [2.103, 2.328, 19.624], [7.433, 6.916, 19.865], [5.504, 6.713, 18.064], [5.699, 9.014, 23.291], [5.692, 2.512, 21.711], [4.025, 5.214, 18.312], [7.445, 4.913, 23.729], [9.325, 7.974, 19.61], [5.867, 1.575, 14.836], [0.44, 2.466, 23.67], [9.194, 3.763, 23.304], [5.52, 7.95, 19.648], [5.698, 5.233, 21.909], [3.98, 1.223, 20.056], [7.446, 6.352, 22.199], [3.957, 6.552, 20.07], [3.697, 3.74, 19.595], [2.2, 9.011, 23.292], [0.45, 6.346, 22.196], [2.162, 7.736, 19.493], [4.09, 9.579, 16.254], [2.206, 7.758, 21.707], [7.439, 2.47, 23.672], [3.954, 7.719, 23.665], [9.198, 5.236, 21.917], [0.251, 5.241, 18.276], [3.946, 1.1, 22.192], [9.191, 3.122, 16.532], [0.763, 3.762, 19.458], [7.562, 1.501, 16.609], [0.461, 1.223, 20.125], [0.455, 7.717, 23.663], [5.148, 1.618, 17.794], [2.198, 5.231, 21.906], [9.197, 9.015, 23.297], [0.407, 6.558, 20.06], [0.31, 4.315, 16.536], [0.448, 10.158, 23.722], [5.669, 3.035, 16.21], [3.93, 10.421, 18.133], [0.614, 9.024, 19.561], [2.195, 10.483, 21.903], [0.446, 1.098, 22.196], [2.196, 3.762, 23.299], [7.154, 6.86, 16.141], [5.699, 7.761, 21.707], [2.256, 8.72, 17.602], [7.054, 5.356, 14.759], [5.919, 9.456, 18.373], [2.164, 0.963, 18.058], [7.378, 0.358, 18.264], [0.925, 3.053, 11.343], [9.411, 2.592, 19.678], [2.169, 6.088, 18.165], [9.825, 1.74, 17.833], [0.452, 1.389, 13.417], [8.384, 0.426, 14.206], [3.226, 5.176, 14.726], [1.465, 9.82, 12.97], [5.7, 8.224, 16.436], [9.023, 8.319, 15.097], [10.172, 4.494, 12.448], [1.858, 8.395, 14.892], [3.818, 3.992, 16.718]]}, "structure_after_r2SCAN": {"cell_angstrom": [10.5, 10.5, 29.0], "elements": "O O O O O O Si O O O O Si O Si O O O O O O Si Si O O O Si O O Si Si O O Si O O O Si Si O O O Si O Si O Si O O O O O Si Si Si O O Si Si O Si O Si O Si O O O Si O O O Si O O O Hf O O O Hf Hf Hf O O O Hf Hf O O O O O O O O O O O Hf O O Hf O Hf O Hf O O Hf Hf O O Hf O O Hf Hf Hf O O O O O Hf Hf Hf O O O O O O Hf O O O Hf Hf O O Hf Hf O O O Mg O O Mg La Mg O O O O La La Mg La O O O", "tags": "100011010110110101000100011010111101001101001011100110001101101100100010121122221211212212122221111112212112212121122112222121111212211211122212111111111111111111", "positions_angstrom": [[-0.048, 7.325, 10.549], [0.661, 9.747, 8.247], [6.392, 0.08, 5.982], [7.056, 6.276, 7.872], [6.407, 2.465, 11.19], [6.57, 4.537, 9.787], [3.548, 4.322, 8.494], [8.562, 2.555, 14.457], [1.014, 5.761, 5.624], [2.402, 8.579, 10.118], [6.366, 9.225, 15.36], [2.032, 4.522, 5.923], [2.471, 4.48, 12.166], [6.636, 9.147, 9.992], [0.21, 8.219, 6.129], [8.574, 2.057, 9.535], [8.786, 9.761, 6.972], [3.528, 5.358, 9.705], [6.623, 9.384, 8.396], [3.448, 2.837, 9.141], [7.683, 5.137, 8.803], [2.302, 8.046, 15.887], [4.848, 4.446, 7.524], [6.923, 8.059, 6.047], [3.56, 4.6, 5.271], [10.36, 5.992, 9.577], [7.336, 4.493, 12.543], [0.083, 6.417, 8.035], [1.695, 9.951, 9.53], [8.781, 2.547, 7.996], [7.874, 8.213, 10.456], [4.961, 4.69, 11.784], [3.704, 8.435, 11.152], [3.457, 9.448, 12.346], [0.452, 0.403, 5.869], [4.738, 4.085, 14.554], [10.4, 6.648, 6.425], [6.131, 1.59, 6.549], [0.668, 4.667, 9.927], [8.659, 6.652, 12.406], [1.228, 3.154, 5.474], [3.552, 5.344, 11.326], [7.602, 1.926, 7.109], [0.953, 1.858, 6.435], [8.779, 1.63, 11.944], [5.069, 4.354, 5.918], [8.777, 5.682, 9.831], [5.192, 8.574, 10.456], [8.506, 5.511, 14.575], [2.431, 1.623, 7.044], [10.278, 2.245, 7.489], [9.004, 1.316, 13.547], [7.65, 1.518, 10.794], [3.51, 1.493, 8.237], [5.62, 2.829, 5.598], [5.017, 1.381, 7.703], [6.552, 0.29, 15.006], [8.795, 5.15, 13.04], [8.871, 6.285, 5.939], [6.34, 4.068, 11.319], [1.027, 0.358, 10.686], [7.275, 6.494, 6.28], [9.572, 8.947, 12.481], [9.146, 7.835, 11.406], [2.263, 4.556, 7.535], [8.531, 4.134, 7.864], [6.981, 0.092, 10.63], [10.399, 9.663, 6.801], [6.222, 5.468, 5.525], [3.064, 0.186, 9.046], [3.561, 6.901, 11.767], [7.186, 9.444, 6.861], [6.634, 1.16, 19.681], [3.249, 9.716, 23.532], [8.13, 9.262, 18.616], [6.761, 5.368, 17.636], [8.485, 2.07, 21.531], [6.745, 7.276, 23.487], [6.751, 9.719, 23.535], [4.996, 3.317, 23.115], [4.85, 2.118, 19.386], [6.748, 0.659, 22.01], [3.101, 8.621, 19.504], [5.329, 3.77, 18.3], [3.246, 2.023, 23.482], [-0.458, 10.066, 17.945], [3.251, 5.904, 22.009], [8.498, 10.04, 21.721], [9.64, 9.304, 16.226], [3.246, 4.467, 23.54], [8.644, 6.376, 17.769], [1.491, 2.063, 21.53], [-0.249, 4.463, 23.545], [8.493, 7.317, 21.529], [5.0, 10.041, 21.718], [6.757, 3.82, 16.162], [8.178, 3.862, 18.294], [3.289, 6.737, 15.736], [1.412, 1.893, 19.453], [6.749, 6.501, 19.684], [4.822, 6.252, 17.887], [5.001, 8.569, 23.107], [4.994, 2.067, 21.527], [3.37, 4.756, 18.15], [6.746, 4.468, 23.544], [8.646, 7.552, 19.425], [5.285, 1.218, 14.576], [-0.259, 2.021, 23.485], [8.495, 3.318, 23.119], [4.84, 7.501, 19.444], [5.0, 4.788, 21.725], [3.293, 0.77, 19.867], [6.748, 5.907, 22.015], [3.28, 6.102, 19.892], [3.009, 3.275, 19.402], [1.502, 8.566, 23.108], [-0.248, 5.901, 22.012], [1.507, 7.299, 19.299], [3.42, 9.273, 16.012], [1.507, 7.313, 21.523], [6.741, 2.025, 23.488], [3.255, 7.274, 23.48], [8.499, 4.791, 21.732], [-0.412, 4.822, 18.149], [3.248, 0.655, 22.007], [8.547, 2.748, 16.426], [0.073, 3.328, 19.332], [6.93, 1.136, 16.392], [-0.233, 0.775, 19.952], [-0.244, 7.272, 23.479], [4.504, 1.17, 17.598], [1.5, 4.785, 21.722], [8.499, 8.57, 23.112], [-0.264, 6.135, 19.895], [-0.288, 3.855, 16.458], [-0.251, 9.712, 23.538], [5.054, 2.652, 15.977], [3.254, 9.991, 17.962], [-0.051, 8.573, 19.339], [1.496, 10.037, 21.719], [-0.253, 0.653, 22.012], [1.497, 3.317, 23.115], [6.498, 6.495, 15.962], [5.001, 7.316, 21.523], [1.699, 8.27, 17.418], [6.531, 4.997, 14.574], [5.235, 8.993, 18.13], [1.479, 0.528, 17.899], [6.686, -0.066, 18.031], [0.678, 2.91, 11.276], [8.716, 2.178, 19.515], [1.517, 5.652, 17.982], [9.126, 1.333, 17.701], [0.093, 1.081, 13.608], [7.875, 0.174, 13.992], [2.61, 4.839, 14.576], [1.262, 9.676, 12.941], [5.102, 7.918, 16.173], [8.52, 8.013, 14.855], [10.076, 4.311, 12.649], [1.237, 8.015, 14.698], [3.209, 3.578, 16.52]]}, "run_times": ["melt and quench of 2 cells with the learned potential PET-MAD, 64 runs (162 atoms): 2,331 to 4,431 s each on 4 vCPUs (AMD EPYC, Intel Xeon).", "r²SCAN relaxation, 128 runs (162 atoms): 132 to 919 s each on 16 vCPUs (AMD EPYC, Intel Xeon).", "HSE06 single point, 4 runs (162 atoms): 407 to 680 s each on 16 vCPUs (AMD EPYC, Intel Xeon)."]}